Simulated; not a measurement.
{"formula": "BaMg2Sb2", "space_group": "P-3m1", "property": "Seebeck coefficient against doping and temperature", "of": {"carriers": "holes"}, "method": {"name": "Boltzmann equation at a constant relaxation time, on r²SCAN's bands with spin–orbit coupling and without rVV10", "program": "The DFT code and BoltzTraP2 26.3.1", "known_error": "In our tests on 18 doped crystals with gaps under 1 eV in r²SCAN, it missed 76 measured coefficients by 24 μV/K in the median, and nine in ten by under 100. Our checks add no k-points between the lines that a note describes, so a value can occasionally be off by several times what they show, above all where many bands cross near an edge, as in a supercell."}, "notes": ["Each mass is that of one parabolic band with as many holes and the same conductivity or Seebeck coefficient. Those are of the holes alone, and count the undoped crystal's own among them.", "The values without an axis are for grains of all orientations side by side.", "While one sign of carrier conducts, the coefficient depends on how the relaxation time changes with energy, and not on its length. The second set of values has scattering in proportion to the density of states, which in doped crystals missed measurements by more, nearly always falling short, and sometimes had the wrong sign.", "Doping only moves the Fermi level in the static crystal's bands, which is crude at 10²¹ per cm³. Phonon drag and polarons are left out, and whether the crystal can be so doped or so heated isn't calculated.", "The remaining notes are on the crystal's structure and ground state.", "Without spin–orbit coupling, a narrow gap in r²SCAN+rVV10 of a compound of Sb, Te, Hg or Tl can be too wide as well as too narrow.", "With spin–orbit coupling a gap in r²SCAN+rVV10 is usually too narrow, so it needn't be nearer the real one than the gap without."], "caution": "Some of these results are doubtful; see the notes after them.", "values": {"net_doping_per_cm3": [1e+18, 1e+19, 1e+20, 1e+21], "seebeck_coefficient_microvolt_per_K": {"300 K": [426, 241, 94, 30], "600 K": [537, 342, 165, 63], "900 K": [530, 406, 221, 94]}, "seebeck_coefficient_with_scattering_by_density_of_states_microvolt_per_K": {"300 K": [335, 162, 51, 2], "600 K": [455, 263, 101, 7], "900 K": [490, 323, 143, 18]}, "seebeck_coefficient_by_axis_microvolt_per_K": {"a": {"300 K": [419, 235, 92, 30], "600 K": [534, 338, 164, 63], "900 K": [504, 403, 220, 94]}, "c": {"300 K": [448, 256, 96, 30], "600 K": [546, 349, 168, 62], "900 K": [592, 410, 223, 92]}}, "conductivity_over_relaxation_time_1e18_per_ohm_m_s": {"300 K": [0.066, 0.64, 6.0, 41], "600 K": [0.059, 0.59, 5.5, 40], "900 K": [0.058, 0.53, 5.1, 38]}, "conductivity_over_relaxation_time_by_axis_1e18_per_ohm_m_s": {"a": {"300 K": [0.072, 0.69, 6.2, 42], "600 K": [0.062, 0.62, 5.7, 41], "900 K": [0.061, 0.55, 5.2, 39]}, "c": {"300 K": [0.053, 0.54, 5.5, 39], "600 K": [0.053, 0.53, 5.2, 38], "900 K": [0.052, 0.49, 4.8, 36]}}, "undoped_seebeck_coefficient_microvolt_per_K": {"600 K": -138, "900 K": -115}, "undoped_seebeck_coefficient_with_scattering_by_density_of_states_microvolt_per_K": {"600 K": 358, "900 K": 194}, "undoped_seebeck_coefficient_by_axis_microvolt_per_K": {"a": {"600 K": -288, "900 K": -233}, "c": {"600 K": 597, "900 K": 470}}, "undoped_conductivity_over_relaxation_time_1e18_per_ohm_m_s": {"600 K": 0.00052, "900 K": 0.024}, "undoped_conductivity_over_relaxation_time_by_axis_1e18_per_ohm_m_s": {"a": {"600 K": 0.00065, "900 K": 0.03}, "c": {"600 K": 0.00026, "900 K": 0.012}}, "undoped_carriers_of_each_sign_per_cm3": {"600 K": 4000000000000000.0, "900 K": 2e+17}, "fermi_level_below_the_valence_band_top_eV": {"300 K": [-0.05, 0.01, 0.12, 0.4], "600 K": [-0.18, -0.05, 0.1, 0.39], "900 K": [-0.33, -0.15, 0.05, 0.37]}, "conductivity_mass_in_electron_masses": {"300 K": [0.43, 0.44, 0.47, 0.69], "600 K": [0.47, 0.48, 0.51, 0.71], "900 K": [0.53, 0.53, 0.56, 0.74]}, "seebeck_mass_in_electron_masses": {"300 K": [0.59, 0.63, 0.72, 1.0], "600 K": [0.7, 0.71, 0.76, 1.1], "900 K": [0.78, 0.79, 0.82, 1.1]}, "highest_power_factor_over_relaxation_time_1e10_W_per_m_K2_s": {"300 K": 5.4, "600 K": 16, "900 K": 34}, "doping_at_that_power_factor_per_cm3": {"300 K": 6e+19, "600 K": 2e+20, "900 K": 1e+21}, "seebeck_coefficient_at_that_power_factor_microvolt_per_K": {"300 K": 122, "600 K": 121, "900 K": 94}, "with_a_coefficient_of_at_least_100_microvolt_per_K": {"highest_power_factor_over_relaxation_time_1e10_W_per_m_K2_s": {"900 K": 33}, "doping_at_that_power_factor_per_cm3": {"900 K": 8e+20}, "seebeck_coefficient_at_that_power_factor_microvolt_per_K": {"900 K": 100}}, "gap_of_these_bands_eV": 0.99}, "structure": {"cell": {"a": 4.773, "c": 8.145}, "sites": [["Ba", "1a", 0, 0, 0], ["Mg", "2d", "1/3", "2/3", 0.3764], ["Sb", "2d", "1/3", "2/3", 0.7316]], "relaxed_in": "r²SCAN+rVV10", "starting_structure": "a measured one from the Crystallography Open Database"}, "ground_state": {"method": "r²SCAN+rVV10", "program": "dft", "energy_above_hull_meV_per_atom": 0, "magnetic_order": "none"}, "notes_on_the_results": {"notes": ["The undoped crystal's own electrons and holes change the coefficient by 10 μV/K or more up to 10¹⁸ per cm³ at 900 K, and the second set's often at heavier doping and lower temperature too. Those values hang on the gap, and on giving electrons and holes the same relaxation time. r²SCAN usually makes a gap too narrow. HSE06 gives these bands a gap of 1.14 eV.", "The bands have a gap of 0.99 eV, against a gap of 1.19 eV without spin–orbit coupling.", "Within 0.3 eV of their top, the valence bands have maxima at Γ (one valley) and at Γ (one valley, 0.04 eV lower).", "The sums count the calculated bands' states within 1.2 eV of the band edges, with BoltzTraP2's limit on the Fermi function's argument (fd._FD_XMAX) set to 60. For the second set, our script finds the mean squared velocity at each energy in bins of 0.005 meV, on up to eight randomly shifted k-meshes.", "BoltzTraP2 interpolated the bands from 1,648 k-points that symmetry leaves distinct, and misses further points near the edges by about 1 meV. The crystal's lattice planes lie up to 8.1 Å apart, so each k-point near a band edge was put on a line of 16 across the zone, at right angles to those planes. As a check, the sums were repeated with lines of half as many, and with a Fourier series that is smoother from one line to the next, each time with other random shifts. That changes the given tables of Seebeck coefficients and conductivities by 3% or less, with a coefficient's size taken as at least 86 μV/K and at most 500.", "The undoped values hang on the gap, and the coefficient above all on the assumption that electrons and holes have the same relaxation time. At 600 and 900 K the two sets disagree even in its sign, so the bands alone don't settle it. At 600 K they hold only for a perfect crystal, since a real one's defects can outnumber so few carriers. At 300 K so few carriers cross the gap that they aren't given.", "The highest power factor is sought among the dopings of 10¹⁷ to 10²¹ per cm³ that give the coefficient the carriers' own sign, and leave the Fermi level within 0.5 eV of the gap. At 900 K it is still rising at one of those limits. At 900 K its coefficient is under 100 μV/K in size, so the carriers' own conduction of heat would leave a poor thermoelectric.", "The remaining notes are on the crystal's structure and ground state.", "Learned potentials relaxed some other structures of this formula and put them higher, and DFT didn't calculate them, so one may still be lower."]}, "run_times": {"this_property": ["r²SCAN single point, 2 runs (5 atoms): 6 s (75 k-points) and 9 s (288 k-points) on 4 vCPUs.", "r²SCAN single point with band energies, 3 runs (5 atoms, 75 k-points): from 7 s (bands at 18 k-points) to 12 s (bands at 68 k-points) on 4 vCPUs (AMD EPYC), summing to 30 s.", "r²SCAN+SOC single point with band energies, 4 runs (5 atoms, 75 k-points): from 9 s (bands at 38 k-points) to 20 s (bands at 213 k-points) on 16 vCPUs (AMD EPYC), summing to 56 s.", "r²SCAN+SOC single point with band energies, 5 runs (5 atoms, 75 k-points): from 2.1 min (bands at 247 k-points) to 2.9 min (bands at 246 k-points) on 4 vCPUs (Intel Xeon), summing to 12 min.", "BoltzTraP2, band interpolation and Boltzmann transport, 3 runs (5 atoms, 6 bands): from 34 s to 72 s (both of those: 1,648 irreducible k-points) on 4 vCPUs (AMD EPYC), summing to 2.5 min.", "BoltzTraP2, band interpolation and search for valleys (5 atoms, 6 bands, 421 irreducible k-points): 16 s on 4 vCPUs (AMD EPYC).", "Together these used 78 vCPU-minutes."]}}